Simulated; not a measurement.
{"formula": "BaTi(AsO4)2", "space_group": "C2/m", "property": "band gap", "method": {"name": "HSE06, without phonons or spin–orbit coupling, but for the values that name the coupling", "program": "dft"}, "notes": ["Coordinates of k are in the reciprocal axes of the conventional cell."], "values": {"band_gap_eV": 4.35, "gap_type": "indirect, but nearly direct", "valence_top_at": "zone-boundary point k = (1, 0, 0)", "conduction_bottom_at": "zone-boundary point k = (1, 0, −0.5)", "least_direct_gap_eV": 4.38, "least_direct_gap_at": "zone-boundary point k = (1, 0, 0)", "band_gap_with_spin_orbit_eV": 4.35}, "structure": {"cell": {"a": 8.374, "b": 5.444, "c": 7.82, "beta": 94.44}, "sites": [["Ba", "2a", 0, 0, 0], ["Ti", "2c", 0, 0, 0.5], ["As", "4i", 0.3702, 0, 0.7053], ["O", "4i", 0.226, 0, 0.5433], ["O", "4i", 0.3118, 0, 0.9032], ["O", "8j", 0.0134, 0.2477, 0.3175]], "relaxed_in": "r²SCAN", "starting_structure": "a calculated one from the Materials Project"}, "ground_state": {"method": "r²SCAN", "program": "dft", "energy_above_hull_meV_per_atom": 0, "band_gap_eV": 3.04, "magnetic_order": "none"}, "notes_on_the_results": {"notes": ["Spin–orbit coupling doesn't change the gap in r²SCAN on this structure, and so is taken not to change HSE06's."], "on_the_method": {"known_error": "In our tests on 35 oxides of early transition metals to which it gave over 4 eV, HSE06's gap was always wider than the measured one, mostly an edge of absorption, by 1.0 eV on average."}}, "run_times": {"this_property": ["HSE06 single point with band energies (12 atoms, 30 k-points, bands at 5 k-points): 16 s on 16 vCPUs (AMD EPYC).", "r²SCAN+SOC single point with band energies (12 atoms, 48 k-points, with a search for the band edges over many further k-points): 12 s on 16 vCPUs (AMD EPYC).", "Together these used 7.5 vCPU-minutes.", "Of these, the runs added for a study of the band edges with spin–orbit coupling (methods run: r²SCAN+SOC) used 3.2 vCPU-minutes.", "A calculation may also rest on runs that weren't added for it."]}}